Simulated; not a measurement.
{"series": "Co(tmeda)Cl2* → Co(CH3N(CH2)CH2CH2N(CH3)CH3)Cl2* + H* (tmeda is tetramethylethylenediamine, C6H16N2) on CoSi₂(111)", "what_changes": "the layer that covers the face", "about": "These values are gathered from the members' own records, and the series may have further members that aren't given here. A pair of members is compared in the methods that have both. The methods disagree on it if two put it in opposite orders, each by more than any stated margin, and it's otherwise too close to tell if one is within that margin. Signs are counted likewise. A percentage is null where the mean size is within the margin. Agreement between methods doesn't show that they're right.", "quantities": [{"quantity": "the top above the free molecule, in eV", "methods_and_checks": ["Plane-wave PAW DFT. rev-vdW-DF2 made the structures and vibrations, from starts that learned potentials proposed, and r²SCAN+rVV10, optB88-vdW and RPBE are single points on those structures. optB88-vdW is close kin to rev-vdW-DF2, so their agreement shows little. RPBE has no dispersion, so it binds large fragments too weakly, to the slab and to each other. A star marks what is adsorbed. Energies are electronic, with no zero-point energy unless they say so. PET-MAD ran with D3 dispersion. A covered cell keeps its whole layer, and no barrier to getting through that is counted. Against 15 barriers of small molecules on Ru, Rh, Ir and NiAl, derived from measurements (three are those of functionals that match molecular beams, one of them RPBE), the mean absolute error was 0.41 eV (46% of the mean size) in rev-vdW-DF2, 0.50 (55%) in r²SCAN+rVV10, 0.35 (39%) in optB88-vdW and 0.16 (18%) in RPBE. On average rev-vdW-DF2 put the 7 from the gas 0.56 eV (77%) too low, the 5 splittings on the surface 0.29 eV (31%) too low and the 3 recombinations 0.28 eV (22%) too high. In rev-vdW-DF2, 29 differences between them of over 0.2 eV (0.87 on average) were 58% off, and 86% had the right sign. So rev-vdW-DF2 missed our pass mark (0.2 eV and 25%, with differences under 50% off and 85% right in sign). RPBE met it. Trends between faces are barely tested. No measured case had a halogen, a precursor or a large ligand, or was on Mo or a silicide. That check is of clean faces. Among spectators only two values were checked, water's binding among O on Ru and CO's barrier to burning among O on Rh (with 0.44 of a layer, against the measured 0.5), and the mean absolute error was 0.18 eV (20% of the mean size) in rev-vdW-DF2, 0.33 (37%) in r²SCAN+rVV10, 0.18 (21%) in optB88-vdW and 0.27 (30%) in RPBE. These are too few for a pass."], "members": [{"member": "none", "rev-vdW-DF2": -1.09, "r²SCAN+rVV10": -1.1, "optB88-vdW": -1.04, "RPBE": 0.78}, {"member": "N(CH3)2*, 4 in the cell, or 2.7 a nm²", "note": "Its own record lists doubts.", "rev-vdW-DF2": 0.19, "r²SCAN+rVV10": 0.35, "optB88-vdW": 0.1, "RPBE": 3.18}, {"member": "CH3*, 8 in the cell, or 5.4 a nm²", "note": "Its own record lists doubts.", "r²SCAN+rVV10": -0.51, "optB88-vdW": -0.9, "RPBE": 1.7}, {"member": "Co*, 9 in the cell, or 6.1 a nm²", "note": "Its own record lists doubts.", "rev-vdW-DF2": -1.73, "r²SCAN+rVV10": -1.28, "optB88-vdW": -1.63, "RPBE": 0.95}, {"member": "I*, 9 in the cell, or 6.1 a nm²", "note": "Its own record lists doubts. ", "rev-vdW-DF2": 0.54, "r²SCAN+rVV10": 0.54, "optB88-vdW": 0.8, "RPBE": 3.5}, {"member": "Cl*, 12 in the cell, or 8.1 a nm²", "note": "Its own record lists doubts.", "rev-vdW-DF2": 1.21, "r²SCAN+rVV10": 1.37, "optB88-vdW": 1.05, "RPBE": 2.95}, {"member": "H*, 12 in the cell, or 8.1 a nm²", "note": "Its own record lists doubts. ", "r²SCAN+rVV10": -0.58, "optB88-vdW": -1.14, "RPBE": 1.02}, {"member": "Si*, 24 in the cell, or 16.1 a nm²", "note": "On the lowest proposed path DFT couldn't converge this step's saddle, so the barrier is only an estimate, which may be too high or too low. Its own record lists doubts.", "rev-vdW-DF2": 0.08, "r²SCAN+rVV10": -0.02, "optB88-vdW": -0.09, "RPBE": 1.78}]}]}